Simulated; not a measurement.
{"title": "Further dissociation, on bare monoclinic HfO₂(-111): first Si₂Cl₆ dissociates at its bond to SiCl₃; and in this step the fragment gives Cl to the face", "sort": "further dissociation", "process": "Steps of this sort occur in chemical vapour and atomic layer deposition. These molecules and this surface are one of many combinations that were calculated for comparison, and need not be a working process.", "equation": "SiCl₃* → SiCl₂* + Cl*", "notation": "A star marks what is bound to the surface. SiCl₃ is trichlorosilyl.", "surface": "bare monoclinic HfO₂(-111), carrying the product of Si₂Cl₆ → SiCl₃* + SiCl₃*. Its Si atom is bonded to one O of the face's own", "molecules": ["Si₂Cl₆, hexachlorodisilane (HCDS)"], "series": [{"series": "on several surfaces: first Si₂Cl₆ dissociates at its bond to SiCl₃; and in this step the fragment gives Cl to the face", "what_changes": "the surface", "here": "bare monoclinic HfO₂(-111)"}], "method": {"slab": "The slab was cut from the bulk crystal, with 3 trilayers, of which the lowest is held. Its back is bare and relaxed. The cell has r²SCAN+rVV10's own lattice constants. For this record DFT relaxed all but the 36 held atoms of the slab's 116 (Hf₃₆Si₂O₇₂Cl₆), in a periodic cell of 11.87 by 12.09 Å at 114° (1.31 nm²) that is 25 Å high.", "dft": "Plane-wave PAW DFT in our DFT code, with a cutoff of 540 eV (around which the plane waves fade out), the Γ point alone, Gaussian smearing of 0.01 eV and a dipole correction. Structures were converged on r²SCAN+rVV10's own forces, to 0.03 eV/Å unless a doubt says otherwise, by our optimiser, in which a learned potential only chooses the next point. Each energy is then a single point with a search for lower electronic states, magnetic ones included. The values in HSE06-D3(BJ), rev-vdW-DF2, RPBE and ωB97M-V are such single points on r²SCAN+rVV10's structures, and not those methods' own minima or saddles. RPBE has no dispersion term, so can put a state that dispersion binds, as it does a large adsorbed molecule, far too high.", "search": "Paths were searched with the potential PET-MAD (PET-MAD-S 1.6, learned from r²SCAN without spin), with D3(BJ) added. From 16 choices of reacting atoms it relaxed 191 poses with the bonds half made, tried to climb from 19 of them to saddles, and drove the bonds from 20 other starts, and found 22 paths, repeats included. The choices were of these sorts: towards a Hf atom bonded to six O, with the Si brought to an O atom bonded to three Hf; towards a Hf atom bonded to one Cl and six O, with the Si brought to an O atom bonded to three Hf. A second learned potential made 143 further searches for saddles. The path that is given began as the second potential's proposal. 9 of the lowest paths were then tried in DFT. The record gives one that runs downhill from the gas if there is one, and otherwise the lowest, preferring those without side reactions. Each saddle has a negative curvature in DFT, and was followed down on both sides. A lower path, or another reaction altogether, may exist.", "zero_point_terms": "They are harmonic, from the vibrations of 16 atoms at and around the reacting bonds, with all the others held. Each is for r²SCAN+rVV10's own states, and needn't suit a method whose value is between others.", "warnings": "The optimiser's points go through the program's interface for dynamics, which can warn of a trajectory's energy whenever the search jumps to an unrelated structure. A real change of electronic state at a given structure shows against its single point, and is then listed as a doubt."}, "known_errors": ["This sort of step hasn't been checked against measurements. Where 17 of our saddles' energies from the gas were set against experiments, mostly for small molecules on silicon and metals, r²SCAN+rVV10 was off by 0.38 eV on average (70% of their mean size), and too low in 16. On the same structures the error was 0.30 eV (55%) in rev-vdW-DF2, 0.28 eV (51%) in RPBE.", "In 97 random steps of this kind, searched with one potential, a second search with twice the tries found a path more than 0.1 eV lower, or one with no barrier, in 16, where barriers averaged 0.9 eV. Three slower ones hadn't ended, and neither search can find a mechanism that wasn't among its routes.", "On our structures, mostly of non-metals, VASP's single points repeated 133 of r²SCAN+rVV10's barriers to 0.008 eV on average (1% of their mean size), and 159 reaction energies to 0.012 eV (1%). A finer k-mesh moved such values by under 0.01 eV on average (under 1%), and by 0.17 eV at most.", "Energies are electronic ones, extrapolated to no smearing, with no zero-point, thermal or entropy terms and no spin–orbit coupling. They hold for this slab and coverage, and the slab's size wasn't varied for this case."], "reacting_bonds": {"site_and_mechanism": "towards a Hf atom bonded to six O, with the Si brought to an O atom bonded to three Hf", "bonds_to_form": ["Cl115–Hf99", "Si109–O94"], "bonds_to_break": ["Si109–Cl115"]}, "outcome": "Two saddles were found on the path.", "values": [{"quantity": "barrier", "definition": "The energy of saddle 1 less that of the surface before the step. It's the path's largest rise from a minimum to a later saddle. In RPBE, another of the path's saddles or minima gives a larger value, which is the one given.", "eV": {"r²SCAN+rVV10": 0.8, "HSE06-D3(BJ)": 0.8, "rev-vdW-DF2": 0.8, "RPBE": 1.19, "ωB97M-V": 0.83}, "agreement": "The slab's 4 methods with dispersion span 0.03 eV, or 4% of r²SCAN+rVV10's value.", "zero_point_term_to_add_eV": {"r²SCAN+rVV10": -0.01}}, {"quantity": "reverse barrier", "definition": "The energy of saddle 1 less that of the path's end. It's the largest such rise on the way back from the path's end. In RPBE, another of the path's saddles or minima gives a larger value, which is the one given.", "eV": {"r²SCAN+rVV10": 0.86, "HSE06-D3(BJ)": 0.84, "rev-vdW-DF2": 0.7, "RPBE": 0.68, "ωB97M-V": 0.85}, "agreement": "The slab's 4 methods with dispersion span 0.16 eV, or 19% of r²SCAN+rVV10's value.", "zero_point_term_to_add_eV": {"r²SCAN+rVV10": -0.04}}, {"quantity": "reaction energy", "definition": "The energy of the path's end less that of the surface before the step. It's negative where the step releases energy. The product is the minimum in which this path ends, and may not be the lowest.", "eV": {"r²SCAN+rVV10": -0.06, "HSE06-D3(BJ)": -0.04, "rev-vdW-DF2": 0.11, "RPBE": 0.51, "ωB97M-V": -0.02}, "agreement": "The slab's 4 methods with dispersion disagree on the sign, and span 0.17 eV. RPBE, without dispersion, has the opposite sign to r²SCAN+rVV10.", "zero_point_term_to_add_eV": {"r²SCAN+rVV10": 0.03}}, {"quantity": "reaction energy to the lowest product found", "definition": "The same equation's energy, to the lowest product of a separate search over sites and conformers, which a learned potential proposed and DFT relaxed. No path to that product was calculated. This case's series take this value. Its route or site, before it relaxed: towards a Hf atom bonded to six O, with the Si brought to an O atom bonded to three Hf. In it Hf88 is bonded to O96, O79, O101, O86, O77, O67 and Cl114; O104 is bonded to Si109, Hf83 and Hf92; Si109 is bonded to O107, O104, Cl116, Cl115 and Hf83; Cl114 is bonded to Hf88.", "eV": {"r²SCAN+rVV10": -0.34, "HSE06-D3(BJ)": -0.35, "rev-vdW-DF2": -0.19, "RPBE": 0.26, "ωB97M-V": -0.36}, "agreement": "The slab's 4 methods with dispersion agree on the sign, and span 0.17 eV, or 50% of r²SCAN+rVV10's value. RPBE, without dispersion, has the opposite sign to r²SCAN+rVV10."}], "rate_constants": {"about": "log₁₀ of rates in s⁻¹ over one saddle at one site, by harmonic transition-state theory. Each takes its method's energies, and r²SCAN+rVV10's quantum vibrations of the atoms that the zero-point terms cover, with those under 50 cm⁻¹ raised to that. The spread is that of the methods with dispersion. It isn't the whole error, since tunnelling, other paths, anharmonic motion and the other atoms' entropy are left out. None is given where a barrier is too low for the theory, or from a molecule that the method binds by under 3kT. They haven't been checked against measurements, and aren't rates of growth or etching.", "tables": [{"of": "From the surface before the step over saddle 1. In RPBE another saddle or minimum gives a larger rise, so there the step is probably slower.", "rates": [{"celsius": 100, "log10_per_second": {"r²SCAN+rVV10": 1.3, "HSE06-D3(BJ)": 1.3, "rev-vdW-DF2": 1.2, "RPBE": -2.9, "ωB97M-V": 0.8}, "spread_in_decades": 0.5}, {"celsius": 200, "log10_per_second": {"r²SCAN+rVV10": 3.5, "HSE06-D3(BJ)": 3.6, "rev-vdW-DF2": 3.5, "RPBE": 0.2, "ωB97M-V": 3.2}, "spread_in_decades": 0.4}, {"celsius": 300, "log10_per_second": {"r²SCAN+rVV10": 5.0, "HSE06-D3(BJ)": 5.0, "rev-vdW-DF2": 5.0, "RPBE": 2.3, "ωB97M-V": 4.7}, "spread_in_decades": 0.3}, {"celsius": 400, "log10_per_second": {"r²SCAN+rVV10": 6.0, "HSE06-D3(BJ)": 6.1, "rev-vdW-DF2": 6.0, "RPBE": 3.7, "ωB97M-V": 5.8}, "spread_in_decades": 0.3}]}, {"of": "Backwards from the path's end over saddle 1. In RPBE another saddle or minimum gives a larger rise, so there the step is probably slower.", "rates": [{"celsius": 100, "log10_per_second": {"r²SCAN+rVV10": 1.5, "HSE06-D3(BJ)": 1.7, "rev-vdW-DF2": 3.7, "RPBE": 5.0, "ωB97M-V": 1.6}, "spread_in_decades": 2.2}, {"celsius": 200, "log10_per_second": {"r²SCAN+rVV10": 3.8, "HSE06-D3(BJ)": 4.0, "rev-vdW-DF2": 5.6, "RPBE": 6.6, "ωB97M-V": 3.9}, "spread_in_decades": 1.8}, {"celsius": 300, "log10_per_second": {"r²SCAN+rVV10": 5.4, "HSE06-D3(BJ)": 5.5, "rev-vdW-DF2": 6.8, "RPBE": 7.7, "ωB97M-V": 5.5}, "spread_in_decades": 1.4}, {"celsius": 400, "log10_per_second": {"r²SCAN+rVV10": 6.5, "HSE06-D3(BJ)": 6.6, "rev-vdW-DF2": 7.7, "RPBE": 8.4, "ωB97M-V": 6.6}, "spread_in_decades": 1.2}]}]}, "states": {"about": "All of these are r²SCAN+rVV10's, unless a key names another method. An atom's number is its place in the cell, and a bonded neighbour is any atom within about 1.3 times the sum of the covalent radii, which at a saddle can be a mere contact. Energies count from the surface before the step, with any arriving gas far away. An imaginary wavenumber is from DFT's curvature along a direction that the optimiser's model gave, so its size is a lower limit. A slab's gap and edges are those of the whole thin slab at its k-points, surface states and underside included, so they aren't the material's own. The dipole is the whole cell's, and is positive where its positive end is on top.", "in_order": [{"state": "the surface before the step", "is": "a minimum", "energy_eV": 0.0, "lengths_Å": {"Cl115–Hf99": 5.27, "Si109–O94": 3.46, "Si109–Cl115": 2.02}, "bonded_neighbours_Å": {"O94": "Hf89 2.07, Hf97 2.11, Hf91 2.19", "Hf99": "O106 1.98, O75 1.99, O96 2.13, O105 2.21, O102 2.22, O78 2.24", "Si109": "O107 1.59, Cl114 2.01, Cl115 2.02, Cl116 2.07", "Cl115": "Si109 2.02"}, "bader_charges_e": {"O94": -1.35, "Hf99": 2.69, "Si109": 3.12, "Cl115": -0.77}, "gap_eV": {"r²SCAN+rVV10": 3.73, "HSE06-D3(BJ)": 4.6}, "band_edges_from_the_vacuum_eV": {"r²SCAN+rVV10": {"highest_filled": -6.47, "lowest_empty": -2.74}, "HSE06-D3(BJ)": {"highest_filled": -6.93, "lowest_empty": -2.34}}, "dipole_e_Å": -0.26}, {"state": "the path's start", "is": "a minimum", "energy_eV": 0.0, "lengths_Å": {"Cl115–Hf99": 5.17, "Si109–O94": 3.42, "Si109–Cl115": 2.03}}, {"state": "saddle 1", "is": "a saddle", "energy_eV": 0.8, "lengths_Å": {"Cl115–Hf99": 4.24, "Si109–O94": 2.12, "Si109–Cl115": 2.14}, "angles_deg": {"Si109–Cl115–Hf99": 131, "Cl115–Si109–O94": 80}, "imaginary_wavenumber_per_cm": 173, "bonded_neighbours_Å": {"O94": "Si109 2.12, Hf89 2.16, Hf97 2.19, Hf91 2.39", "Hf99": "O106 1.97, O75 1.98, O96 2.13, O102 2.19, O105 2.22, O78 2.25", "Si109": "O107 1.63, O94 2.12, Cl114 2.08, Cl116 2.08, Cl115 2.14", "Cl115": "Si109 2.14, Hf89 2.79"}, "bader_charges_e": {"O94": -1.42, "Hf99": 2.69, "Si109": 3.08, "Cl115": -0.75}, "gap_eV": {"r²SCAN+rVV10": 3.67, "HSE06-D3(BJ)": 4.51}, "dipole_e_Å": -0.5, "other_bonds_since_the_reactants": "Hf89–Cl115 formed"}, {"state": "intermediate 1", "is": "a minimum", "energy_eV": 0.69, "lengths_Å": {"Cl115–Hf99": 4.11, "Si109–O94": 1.77, "Si109–Cl115": 2.3}, "other_bonds_since_the_reactants": "Hf89–Cl115 formed"}, {"state": "saddle 2", "is": "a saddle", "energy_eV": 0.7, "lengths_Å": {"Cl115–Hf99": 3.96, "Si109–O94": 1.72, "Si109–Cl115": 2.5}, "angles_deg": {"Si109–Cl115–Hf99": 122, "Cl115–Si109–O94": 78}, "imaginary_wavenumber_per_cm": 71, "bonded_neighbours_Å": {"O94": "Si109 1.72, Hf89 2.18, Hf97 2.28, Hf91 2.63", "Hf99": "O106 1.98, O75 1.99, O96 2.12, O102 2.17, O105 2.24, O78 2.25", "Si109": "O107 1.67, O94 1.72, Cl114 2.06, Cl116 2.07, Cl115 2.50, Hf97 2.87", "Cl115": "Si109 2.50, Hf89 2.63"}, "bader_charges_e": {"O94": -1.54, "Hf99": 2.7, "Si109": 3.08, "Cl115": -0.69}, "gap_eV": {"r²SCAN+rVV10": 3.55, "HSE06-D3(BJ)": 4.36}, "dipole_e_Å": -0.6, "other_bonds_since_the_reactants": "Hf89–Cl115 formed"}, {"state": "the path's end", "is": "a minimum", "energy_eV": -0.06, "lengths_Å": {"Cl115–Hf99": 2.78, "Si109–O94": 1.62, "Si109–Cl115": 3.86}, "bonded_neighbours_Å": {"O94": "Si109 1.62, Hf89 2.14, Hf97 2.67", "Hf99": "O106 2.00, O75 2.06, O96 2.15, O102 2.19, O105 2.23, O78 2.24, Cl115 2.78", "Si109": "O107 1.61, O94 1.62, Cl114 2.00, Cl116 2.07, Hf97 2.86", "Cl115": "Hf89 2.62, Hf99 2.78"}, "bader_charges_e": {"O94": -1.57, "Hf99": 2.71, "Si109": 3.18, "Cl115": -0.7}, "gap_eV": {"r²SCAN+rVV10": 3.63, "HSE06-D3(BJ)": 4.48}, "dipole_e_Å": -0.42, "other_bonds_since_the_reactants": "Hf89–Cl115 formed, and Hf91–O94 and O94–Hf97 parted"}]}, "structures": {"about": "Positions in Å of the reacting groups and the atoms that hold them, with the vacuum along +z. The slab is periodic in its plane, so two bonded atoms may be printed a cell apart. The minima and saddles are r²SCAN+rVV10's.", "the path's start": "O75 11.62 2.80 12.26; O78 8.81 3.58 12.61; Hf89 7.59 2.00 13.33; Hf91 4.46 3.23 13.61; O94 5.68 1.42 13.86; O96 11.99 5.16 13.86; Hf97 4.31 -0.18 13.82; Hf99 10.67 3.49 13.86; O102 9.47 1.65 14.18; O105 9.56 5.36 14.30; O106 12.17 2.58 14.76; O107 6.07 -1.11 14.84; Si109 6.18 -0.82 16.40; Cl114 6.43 -2.48 17.51; Cl115 7.63 0.53 16.82; Cl116 4.35 0.04 16.80", "saddle 1": "O75 11.66 2.85 12.23; O78 8.82 3.59 12.62; Hf89 7.66 2.02 13.39; Hf91 4.46 3.27 13.62; O94 5.76 1.35 14.18; O96 12.01 5.19 13.87; Hf97 4.28 -0.22 13.80; Hf99 10.71 3.51 13.84; O102 9.60 1.64 14.07; O105 9.57 5.36 14.29; O106 12.22 2.60 14.73; O107 6.12 -0.99 14.82; Si109 6.30 0.22 15.90; Cl114 7.25 -0.82 17.42; Cl115 7.54 1.94 16.18; Cl116 4.38 0.48 16.66", "saddle 2": "O75 11.68 2.85 12.24; O78 8.86 3.60 12.63; Hf89 7.74 2.06 13.42; Hf91 4.44 3.34 13.60; O94 5.89 1.26 14.27; O96 12.02 5.20 13.89; Hf97 4.27 -0.27 13.80; Hf99 10.74 3.51 13.87; O102 9.66 1.63 14.06; O105 9.57 5.37 14.29; O106 12.27 2.59 14.73; O107 6.04 -1.04 14.85; Si109 6.33 0.38 15.68; Cl114 7.76 -0.36 16.98; Cl115 7.55 2.54 16.00; Cl116 4.60 0.59 16.80", "the path's end": "O75 11.66 2.82 12.29; O78 8.88 3.60 12.62; Hf89 7.79 2.04 13.46; Hf91 4.43 3.40 13.58; O94 6.18 1.32 14.66; O96 12.02 5.19 13.89; Hf97 4.24 -0.31 13.81; Hf99 10.68 3.51 13.96; O102 9.74 1.53 13.91; O105 9.61 5.45 14.23; O106 12.27 2.60 14.77; O107 6.07 -1.18 14.88; Si109 6.26 0.15 15.78; Cl114 7.78 0.15 17.07; Cl115 8.48 3.29 15.65; Cl116 4.44 0.21 16.76"}, "run_times": ["search for the lowest product with the learned potential PET-MAD and D3(BJ), 2 runs (116 atoms): 452 to 493 s each on 16 vCPUs (AMD EPYC).", "first guesses at the step's saddles with the learned potential PET-MAD and D3(BJ), 2 runs (116 atoms): 518 to 521 s each on 16 vCPUs (AMD EPYC).", "relaxations with a learned potential, and not DFT, 2 runs (116 atoms): 24 to 48 s each on one shared H100.", "checks of the proposed structures with the learned potential PET-MAD and D3(BJ), 3 runs (116 atoms): 20 to 188 s each on 8 vCPUs (AMD EPYC).", "r²SCAN+rVV10 relaxation in our DFT code, with the learned potential PET-MAD choosing the steps, 9 runs (108 to 116 atoms): 39 to 695 s each on 16 vCPUs (AMD EPYC, Intel Xeon).", "r²SCAN+rVV10 single point in our DFT code, with a search for lower electronic states, 13 runs (108 to 116 atoms): 92 to 352 s each on 16 vCPUs (AMD EPYC, AMD EPYC 9755, Intel Xeon, Intel Xeon 6975P-C, Intel Xeon Platinum 8375C).", "r²SCAN+rVV10 relaxation of a molecule in our DFT code, with the learned potential PET-MAD choosing the steps (8 atoms): 18 s on 8 vCPUs (AMD EPYC).", "r²SCAN+rVV10 single point of a molecule in our DFT code, with a search for lower electronic states (8 atoms): 25 s on 8 vCPUs (AMD EPYC).", "search for the step's paths with the learned potential PET-MAD and D3(BJ) (116 atoms): 3,919 s on 16 vCPUs (AMD EPYC).", "searches for saddles and their ends with a learned potential, and not DFT, 3 runs (116 atoms): 11 to 119 s each on one shared H100.", "turning groups about their bonds, with no energies: 1 s on 4 vCPUs (Intel Xeon).", "r²SCAN+rVV10 search for saddles and their ends in our DFT code, with the learned potential PET-MAD choosing the steps (116 atoms): 8,456 s on 16 vCPUs (Intel Xeon).", "rev-vdW-DF2 single point in our DFT code, with a search for lower electronic states, 2 runs (116 atoms): 69 to 103 s each on 16 vCPUs (AMD EPYC, Intel Xeon).", "RPBE single point in our DFT code, with a search for lower electronic states, 2 runs (116 atoms): 48 to 63 s each on 16 vCPUs (AMD EPYC, Intel Xeon).", "HSE06-D3(BJ) single point in our DFT code, with a search for lower electronic states, 2 runs (116 atoms): 20 to 23 s each on one H100.", "ωB97M-V single point in our DFT code, with a search for lower electronic states, 2 runs (116 atoms): 45 to 46 s each on one H100.", "rev-vdW-DF2 single points on 3 structures in our DFT code, with a search for lower electronic states (116 atoms): 275 s on 16 vCPUs (AMD EPYC 9755).", "RPBE single points on 3 structures in our DFT code, with a search for lower electronic states (116 atoms): 138 s on 16 vCPUs (AMD EPYC).", "HSE06-D3(BJ) single points on 3 structures in our DFT code, with a search for lower electronic states (116 atoms): 59 s on one H100.", "ωB97M-V single points on 3 structures in our DFT code, with a search for lower electronic states (116 atoms): 126 s on one H100.", "r²SCAN+rVV10 force constants by finite differences in our DFT code, 4 runs (116 atoms): 944 to 2,281 s each on 16 vCPUs (AMD EPYC, Intel Xeon)."]}